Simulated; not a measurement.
{"material": "Pt(111) on CaCO₃(10−14) (calcite structure)", "family": "metal films on oxides and halides", "design": {"metal": "Pt(111)", "substrate": "CaCO3(10-14)"}, "interface": "Pt(111) on CaCO₃(10−14) (calcite structure)", "metal_structure": "fcc", "model": "A clean film on a clean face, at 0 K. It is strained to a common cell with at least six of its atoms to a layer, and never to a smaller one or a multiple of that, even where the two lattices match, so it usually meets the face at many different sites. The work of adhesion is the work to part them, or twice the metal's surface energy if that is less. The contact angle follows from it by the Young–Dupré equation.", "method": "r²SCAN+rVV10 with PAW at 450 eV, in the DFT code. The learned potential PET-MAD searched for the face's reconstruction and the film's placing, and DFT relaxed the lowest that it found, with the ceramic's lower half held and the film's outer layers rigid. There is no dipole correction. Each material's crystal and surface energy, and an insulator's band edges, were calculated once beforehand, and aren't among this design's timed runs.", "check_against_measurements": {"summary": "The work of adhesion was compared with published wetting, mostly read at second hand (Harding 1970, Ogino 1973, Li 1992, Gladkikh 2015, and others). Nearly all is of liquid drops, whose works were divided by 0.78, the median ratio of the liquids' measured tensions to the calculated surface energies. On 46 pairs, changes were 0.73 J/m² off, against 0.84 for predicting none, but changes of substrate alone were no better than predicting none, and Fe, Co and Ni on silica came out about 1 J/m² too low. So the least change is supported only for a change of metal. A single contact angle, fitted to all pairs, does better, at 0.60. Pairs that reacted in the laboratory were left out, though some are allowed here, such as Ti on MgO. The angle was not scored, and the height and the barrier are unchecked. Three pairs that were found later, on Y₂O₃ and BaTiO₃, were missed by 0.4 to 0.6 J/m², and leave those figures nearly as they are. Only 16 of the listed crystals were compared, so the rest are unchecked, as are films of Sb, Bi and compounds.", "properties": {"work of adhesion": {"bar": "missed, with an error in a change of 0.73 J/m² where at most 0.45 was allowed, and 73% of signs right where 80% were needed", "least_change_taken_as_resolved": "0.8 J/m²"}}, "failed": {"a work of adhesion's change between two substrates": "an error in a change of 0.68 J/m², against a bar of 0.45 and 0.60 for predicting no change"}}, "work_of_adhesion_J_per_m2": 0.73, "work_to_part_J_per_m2": 0.73, "work_to_part_before_sides_relax_J_per_m2": 0.82, "work_to_part_by_PET_MAD_J_per_m2": 0.44, "given_back_as_sides_relax_J_per_m2": {"film": 0.02, "ceramic": 0.07}, "contact_angle_degrees": 131, "metal_surface_energy_J_per_m2": 2.1, "ceramic_surface_energy_mean_of_both_faces_J_per_m2": 0.64, "first_layer_above_highest_ceramic_atom_angstrom": 2.34, "first_layer_to_nearest_ceramic_atom": {"Pt–O": {"least_angstrom": 2.3, "mean_angstrom": 2.92, "film_atoms": 6, "film_atoms_near_the_least": 2, "near_means_within_angstrom": 0.35}, "Pt–Ca": {"least_angstrom": 3.2, "mean_angstrom": 3.39, "film_atoms": 6, "film_atoms_near_the_least": 4, "near_means_within_angstrom": 0.35}, "Pt–C": {"least_angstrom": 3.21, "mean_angstrom": 3.47, "film_atoms": 6, "film_atoms_near_the_least": 4, "near_means_within_angstrom": 0.35}}, "in_the_top_angstrom_of_a_cell_of_the_bare_face": "4 O, 2 C and 2 Ca", "area_angstrom2": 40.1, "film_principal_strains": [0.0386, -0.0348], "angle_as_laid_between_film_shortest_in_plane_bond_and_face_shortest_repeat_degrees": 28.2, "k_mesh": [5, 3, 1], "electron_barrier_with_HSE06_edges_eV": 4.42, "ceramic_HSE06_gap_on_its_mesh_eV": 7.19, "barrier_range_over_the_middle_atoms_eV": 0.21, "barrier_definition": "The bulk's HSE06 conduction edge, lined up on the electrostatic potential at the slab's middle atoms, less the slab's r²SCAN+rVV10 Fermi level. The range is the span of those atoms' line-ups. That span is between single sites of a thin, relaxed slab, and isn't the mean's error. In 173 test designs the innermost atoms alone moved the mean by at most about 0.25 eV.", "bulk_HSE06_and_r2SCAN_edges_seconds_on_16_CPUs": 52, "crystals": ["CaCO₃ is indexed in R-3c, with a = 4.994 Å, c = 16.799 Å, as DFT relaxed it. It started from the Crystallography Open Database's entry 9000965, which PET-MAD relaxed first."], "structure_relaxed_by_PET_MAD": {"cell_angstrom": [[-2.635, 4.242, 0.0], [-6.827, -4.242, 0.0], [0.0, 0.0, 27.665]], "elements": ["O", "O", "Ca", "C", "C", "O", "Ca", "O", "O", "O", "O", "O", "Ca", "C", "C", "O", "Ca", "O", "O", "O", "O", "O", "Ca", "C", "C", "O", "Ca", "O", "O", "O", "Pt", "Pt", "Pt", "Pt", "Pt", "Pt", "Pt", "Pt", "Pt", "Pt", "Pt", "Pt", "Pt", "Pt", "Pt", "Pt", "Pt", "Pt", "Pt", "Pt", "Pt", "Pt", "Pt", "Pt"], "positions_angstrom": [[-5.65, 0.371, 5.501], [-1.394, 1.133, 5.5], [-7.685, 1.088, 6.257], [-7.999, -2.065, 6.18], [-4.616, 0.108, 6.18], [-8.759, -1.017, 6.097], [-1.65, -1.008, 6.256], [-4.014, -1.039, 6.095], [-6.969, -2.014, 6.98], [-4.112, 1.007, 6.979], [-1.645, -0.264, 8.45], [-7.016, 0.762, 8.451], [-3.653, 0.67, 9.227], [-4.042, -2.511, 9.227], [-0.628, -0.39, 9.227], [-4.721, -1.419, 9.227], [-7.066, -1.451, 9.227], [-2.585, 2.759, 9.227], [-5.682, 1.601, 10.033], [-7.132, -3.682, 10.034], [-7.202, -1.034, 11.484], [-3.362, 0.363, 11.495], [-6.309, -3.938, 12.314], [-2.72, 1.158, 12.279], [-6.214, -0.834, 12.281], [-3.111, 2.364, 12.417], [-5.533, 2.448, 12.317], [-5.314, -1.721, 12.423], [-1.712, 0.659, 12.921], [-6.222, 0.287, 12.94], [-13.503, 1.849, 15.308], [-11.053, 0.44, 15.25], [-15.706, 0.31, 15.227], [-13.304, -1.018, 15.294], [-18.055, -0.991, 15.299], [-15.558, -2.455, 15.3], [-11.907, -0.69, 17.6], [-12.099, 2.134, 17.651], [-14.18, -2.13, 17.644], [-14.378, 0.702, 17.6], [-16.476, -3.53, 17.601], [-16.631, -0.698, 17.598], [-12.902, 0.895, 19.898], [-10.447, -0.519, 19.898], [-15.178, -0.519, 19.898], [-12.723, -1.933, 19.898], [-17.454, -1.933, 19.898], [-14.998, -3.346, 19.898], [-13.781, 2.309, 22.165], [-11.325, 0.895, 22.165], [-16.057, 0.895, 22.165], [-13.601, -0.519, 22.165], [-18.332, -0.519, 22.165], [-15.877, -1.933, 22.165]]}, "structure_relaxed_by_DFT": {"cell_angstrom": [[-2.635, 4.242, 0.0], [-6.827, -4.242, 0.0], [0.0, 0.0, 27.665]], "elements": ["O", "O", "Ca", "C", "C", "O", "Ca", "O", "O", "O", "O", "O", "Ca", "C", "C", "O", "Ca", "O", "O", "O", "O", "O", "Ca", "C", "C", "O", "Ca", "O", "O", "O", "Pt", "Pt", "Pt", "Pt", "Pt", "Pt", "Pt", "Pt", "Pt", "Pt", "Pt", "Pt", "Pt", "Pt", "Pt", "Pt", "Pt", "Pt", "Pt", "Pt", "Pt", "Pt", "Pt", "Pt"], "positions_angstrom": [[-5.65, 0.371, 5.501], [-1.394, 1.133, 5.5], [-7.685, 1.088, 6.257], [-7.999, -2.065, 6.18], [-4.616, 0.108, 6.18], [-8.759, -1.017, 6.097], [-1.65, -1.008, 6.256], [-4.014, -1.039, 6.095], [-6.969, -2.014, 6.98], [-4.112, 1.007, 6.979], [-1.645, -0.264, 8.45], [-7.016, 0.762, 8.451], [-3.653, 0.67, 9.227], [-4.042, -2.511, 9.227], [-0.628, -0.39, 9.227], [-4.721, -1.419, 9.227], [-7.066, -1.451, 9.227], [-2.585, 2.759, 9.227], [-5.679, 1.603, 10.033], [-7.132, -3.673, 10.028], [-7.273, -0.992, 11.45], [-3.348, 0.417, 11.479], [-6.342, -3.858, 12.295], [-2.745, 1.258, 12.247], [-6.277, -0.753, 12.231], [-3.182, 2.45, 12.352], [-5.591, 2.504, 12.287], [-5.36, -1.623, 12.375], [-1.717, 0.815, 12.902], [-6.303, 0.383, 12.859], [-13.543, 2.106, 15.272], [-11.086, 0.706, 15.199], [-15.743, 0.574, 15.187], [-13.33, -0.766, 15.243], [-18.097, -0.716, 15.276], [-15.598, -2.188, 15.258], [-11.79, -0.69, 17.509], [-11.973, 2.123, 17.534], [-14.04, -2.158, 17.513], [-14.246, 0.695, 17.51], [-16.357, -3.523, 17.516], [-16.51, -0.713, 17.513], [-12.679, 0.725, 19.752], [-10.223, -0.689, 19.752], [-14.955, -0.689, 19.752], [-12.499, -2.103, 19.752], [-17.231, -2.103, 19.752], [-14.775, -3.517, 19.752], [-13.557, 2.139, 22.019], [-11.102, 0.725, 22.019], [-15.833, 0.725, 22.019], [-13.378, -0.689, 22.019], [-18.109, -0.689, 22.019], [-15.653, -2.103, 22.019]]}, "run_times": ["search of a film's placings with PET-MAD (54 atoms): 41 s on 16 vCPUs (AMD EPYC).", "r²SCAN+rVV10 relaxation of a slab, 5 runs (24 to 54 atoms): 36 to 207 s each on 16 vCPUs (AMD EPYC).", "r²SCAN+rVV10 levels of a slab (54 atoms): 28 s on 16 vCPUs (AMD EPYC)."]}